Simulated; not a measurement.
{"formula": "TiW3N4", "space_group": "Pm-3m", "property": "core-level shift in X-ray photoemission", "of": {"line": "Ti 2p", "reference": "titanium, in space group 194"}, "method": {"name": "r²SCAN without spin–orbit coupling, with a core electron lifted to the Fermi level on one atom in a supercell of 64 atoms, and the valence electrons relaxed (ΔSCF). Our own script subtracts the reference crystal's result", "program": "VASP 6.6.1", "known_error": "In our tests on 43 lines of metals it missed the measured shifts by 0.3 eV on average, and Pd's and Pt's in intermetallics were about 0.6 too high."}, "notes": ["A positive shift is a higher binding energy than the reference's. The initial-state part is from the level's depth in the ground state, and the screening part is positive where the hole is screened less well than in the reference. Satellites, vibrations and surfaces are left out.", "The level's depth is from the crystal's own cell, and the screening part from two runs of the supercell with the same settings, with the hole and without. There the hole's atom is a species of its own, and the others may have softer PAW files.", "The reference was calculated at its measured structure."], "structure": {"cell": {"a": 4.305}, "sites": [["Ti", "1a", 0, 0, 0], ["W", "3c", 0, 0.5, 0.5], ["N", "1b", 0.5, 0.5, 0.5], ["N", "3d", 0.5, 0, 0]], "relaxed_in": "r²SCAN", "starting_structure": "an ordered model of a disordered alloy, made by putting other elements into a structure from the Materials Project or the Crystallography Open Database and relaxing it with the learned potential PET-OMat"}, "values": {"binding_energy_from_the_fermi_level_eV": 454.86, "binding_energy_shift_eV": 1.06, "initial_state_part_eV": 1.29, "screening_part_eV": -0.23, "counted_from": "the Fermi level", "reference_counted_from": "the Fermi level"}, "ground_state": {"method": "r²SCAN", "program": "our DFT code", "energy_above_hull_meV_per_atom": 534, "magnetic_order": "none"}, "run_times": {"this_property": ["VASP, r²SCAN ground state with its core levels, 2 runs: 37 s (2 atoms, 6,776 k-points) and 58 s (8 atoms, 1,024 k-points) on 16 vCPUs (AMD EPYC).", "VASP, r²SCAN ΔSCF core-level binding energy from a ground state and a core-hole run, 2 runs: 8.3 min (36 atoms, 4×4×4 k-mesh) and 14 min (64 atoms, 54 k-points) on 16 vCPUs.", "Together these used 6.5 vCPU-hours.", "Its runs, timed or not, include those on its reference."]}}